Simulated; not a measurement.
{"formula": "CoSb2O4", "space_group": "P4_2/m", "property": "surface energy and band edges", "of": {"face": "(1 1 0)", "termination": "O, with Sb at 0.93 Å and O at 2.45 Å beneath it as cut"}, "method": {"name": "r²SCAN+U (U = 2.3 eV on Co) on a slab", "program": "dft"}, "notes": ["The cut isn't flat, but goes round some atoms.", "The cut breaks 5.6 Co–O (2.16 Å) bonds per nm², for the two new faces together.", "In the slab, the orbitals that have a U started from the crystal's own filling. The free atoms were slightly shaken. The outer ions' other fillings weren't searched, and one may lie lower.", "The slab is bare and stoichiometric. A learned potential (PET-OMat) chose its cut and starting positions, from which r²SCAN+U relaxed it.", "The values leave out spin–orbit coupling.", "The remaining notes are on the crystal's structure and ground state.", "In our tests on oxides, the gap in r²SCAN with a U missed measured ones by 0.5 eV on average, and was about as often too wide as too narrow.", "r²SCAN+U can choose the wrong magnetic order, or give one to a crystal that really has none.", "With a U, an order of the d orbitals can distort a crystal far more than it really does."], "caution": "Some of these results are doubtful; see the notes after them.", "values": {"surface_energy_J_per_m2": null, "ionisation_energy_eV": null, "electron_affinity_eV": null}, "structure": {"cell": {"a": 8.542, "c": 5.962}, "sites": [["Co", "4i", 0, 0.5, 0.246], ["Sb", "4j", 0.165, 0.1722, 0], ["Sb", "4j", 0.3348, 0.6784, 0], ["O", "4j", 0.1384, 0.3985, 0], ["O", "4j", 0.3616, 0.904, 0], ["O", "8k", 0.1771, 0.6799, 0.2483]], "relaxed_in": "r²SCAN+U (U = 2.3 eV on Co)", "starting_structure": "a calculated one from the Materials Project", "slab": {"atoms": 56, "thickness_A": 12.1, "surface_cell": {"a": 5.96, "b": 12.08, "gamma": 90.0}}}, "ground_state": {"method": "r²SCAN+U", "program": "dft", "energy_above_hull_meV_per_atom": 0, "magnetic_order": "antiferromagnetic"}, "notes_on_the_results": {"notes": ["The slab, or the cell that it's set against, may not have kept the crystal's state of spins and orbitals. So its figures are unreliable, and none is given as a value.", "The remaining notes are on the crystal's structure and ground state.", "The crystal's structure is within 0.1 Å of space group P4_2/mbc.", "The crystal's relaxation began in space group P4_2/mbc with 28 atoms in the primitive cell, and didn't keep that symmetry."], "on_the_method": {"known_error": "None applies, since it gives no value."}}, "run_times": {"this_property": ["The learned potential PET-OMat, first guess at the structure, which DFT may not use (28 atoms): 17 s on 4 vCPUs (Intel Xeon).", "The learned potential PET-OMat, screening and relaxations of candidate slabs, 4 runs: from 55 s (at most 96 atoms, 1 face) to 7.2 min (at most 197 atoms, 6 faces) on 16 vCPUs, summing to 16 min.", "r²SCAN+U relaxation in a fixed cell, 10 runs (spin-polarised): from 68 s (28 atoms, 36 k-points, 5 steps) to 23 min (140 atoms, 3 k-points, cell with vacuum, 8 steps) on 16 vCPUs (Intel Xeon), summing to 85 min.", "r²SCAN+U single point, 15 runs (spin-polarised): from 22 s (28 atoms, 36 k-points) to 17 min (140 atoms, 8 k-points, cell with vacuum) on 16 vCPUs (Intel Xeon), summing to 63 min.", "r²SCAN+U single point with band energies, 3 runs (spin-polarised, cell with vacuum): from 11 min (84 atoms, 12 k-points, bands at 29 k-points) to 24 min (140 atoms, 8 k-points, bands at 14 k-points) on 16 vCPUs, summing to 50 min.", "r²SCAN+U single point with band energies (28 atoms, 16 k-points, bands at 1 k-point, spin-polarised): 40 s on 4 vCPUs (Intel Xeon).", "HSE06 single point with band energies (28 atoms, 16 k-points, bands at 2 k-points, spin-polarised): 1.8 min on 16 vCPUs (AMD EPYC).", "HSE06 single point, unfinished (56 atoms, 6 k-points, spin-polarised, cell with vacuum): 20 h on 16 vCPUs (Intel Xeon).", "HSE06 single point, unfinished, 2 runs (84 atoms, 3 k-points, spin-polarised, cell with vacuum): 5.0 h each on 32 vCPUs (Intel Xeon).", "HSE06 single point, with its SCF unconverged, 2 runs (84 atoms, 3 k-points, spin-polarised, cell with vacuum): 17 to 19 min each on 32 vCPUs (Intel Xeon).", "Together these used 717 vCPU-hours.", "These runs were for 4 cuts of its faces together."]}}